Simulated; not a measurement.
{"formula": "LiYMo3O8", "space_group": "P3m1", "property": "lattice thermal conductivity", "of": {"temperature_K": 300}, "method": {"name": "the phonons' Boltzmann equation with three-phonon, four-phonon and isotope scattering but none by spins, and wave-like tunnelling between branches, on forces from r²SCAN+U", "program": "Our DFT code, phono3py 4.13 and FourPhonon 1.3, with our own scripts for the force constants", "known_error": "Our test against measurement left out runs that failed such a check."}, "notes": ["The crystal is taken as perfectly ordered, and any mixing of its elements on one kind of site, as in a solid solution, would usually lower the conductivity, and greatly if their masses differ widely.", "Wavevectors q are in the reciprocal axes of the conventional cell.", "The remaining notes are on the crystal's structure and ground state.", "In r²SCAN+U, our DFT code puts Mo₂O₃, of which our lists have no measured sample, 0.2 eV per Mo below a mixture of Mo and MoO₂, with the metal at its fitted energy. VASP, whose U acts on other orbitals, puts it 0.1 eV above. So the energy of a reaction in which trivalent Mo changes its valence is unsure by a few tenths of an eV per Mo, which can bear on the energy above the hull.", "The gap in r²SCAN+U may be too narrow, but a U on Mo or W can also open a gap in a crystal that is really a metal.", "r²SCAN+U can choose the wrong magnetic order, or give one to a crystal that really has none."], "caution": "Some of these results are doubtful; see the notes after them.", "values": {"conductivity_W_per_m_K": null}, "structure": {"cell": {"a": 6.094, "c": 4.976}, "sites": [["Li", "1a", 0, 0, 0], ["Y", "1b", "1/3", "2/3", 0.0587], ["Mo", "3d", 0.829, 0.171, 0.563], ["O", "1a", 0, 0, 0.3525], ["O", "1c", "2/3", "1/3", 0.7939], ["O", "3d", 0.1529, 0.8471, 0.7958], ["O", "3d", 0.5035, 0.4965, 0.3552]], "relaxed_in": "r²SCAN+U (U = 2.7 eV on Mo)", "starting_structure": "a calculated one from the Materials Project"}, "ground_state": {"method": "r²SCAN+U", "program": "our DFT code", "energy_above_hull_meV_per_atom": 83, "magnetic_order": "antiferromagnetic", "kind_of_order_is_decided_in_this_method": false}, "notes_on_the_results": {"notes": ["The conductivity isn't settled, since the fitted force constants miss the cubic forces by 50.3%, where the limit is 25%. That is a failure of the fit, which in a magnet or a metal can come of the electrons changing their state as the atoms move.", "The solution itself came to 2.42 W/(m K), as a mean over directions. That and the figures below may be far off, and count as no values. The force constants were fitted to the forces in 54 randomly displaced supercells, with Born charges found by perturbation theory in our DFT code with PBEsol+U, on the crystal as relaxed in that, with a U of 4.38 eV on Mo.", "By direction, the solution came to 2.57 W/(m K) in the plane of a and b, and 2.11 along c.", "The forces are those of the antiferromagnetic state that was calculated, at 0 K. Its spins or orbitals then have less symmetry than the crystal, so the fit averages the force constants over their domains, and misses the harmonic forces by 1.8%. Heat that the spins carry is left out, and so is their scattering of phonons. That scattering would lower the lattice's part, above all where the spins are disordered. In our test at 300 K, MnF₂, MnO and MnTe, and NiO and Fe₂O₃ with a U, came out at 0.7 to 1.4 times their measured conductivities, but Cr₂O₃ at 3.4 times.", "The heat capacity is 2.56 MJ/(m³ K). In displacements as large as classical thermal motion's, the cubic forces are 22% of the harmonic ones. The strongest bonds set that figure, which says little of a loosely held atom. Over all the modes, most of which carry little heat, the phonons' widths are on average 3.2% of their frequencies. Four-phonon collisions make 5% of the scattering of those that carry the heat.", "Half of the heat is carried by phonons below 63 cm⁻¹, and nine tenths below 175, in a spectrum that reaches 811 and whose widest gap runs from 692 to 778. Half is carried by free paths of over 10 nm, in modes that hold 1.1% of the heat capacity. Half is carried by phonons that are faster than 2.8 km/s, and half by those that live longer than 3.3 ps. These medians follow whichever modes still carry the heat, so more scattering can raise them.", "By frequency, in steps of 25 cm⁻¹ from zero, the shares of the heat are 13, 26, 19, 15, 7, 5, 4, 3, 2 and 1%, with 5% above 250. By branch, counted from the lowest at each wavevector, the first 6 carry 25, 29, 22, 5, 2 and 2%, and the other 33 together 15%.", "These are the 8 modes with the largest shares of the heat on this mesh of 729 wavevectors, each with its number of equivalent wavevectors, its frequency, speed and lifetime, and their joint share: branch 1 at q = (1/9, 0, 0), ×6, 19 cm⁻¹, 4.3 km/s, 18 ps, 6.2%; branch 3 at q = (1/9, 0, 0), ×6, 46 cm⁻¹, 5.8 km/s, 7.3 ps, 4.5%; branch 3 at q = (0, 0, 1/9), ×2, 42 cm⁻¹, 5.6 km/s, 19 ps, 4.4%; branch 3 at q = (1/9, 0, 1/9), ×6, 63 cm⁻¹, 5.6 km/s, 4.7 ps, 2.5%; branch 3 at q = (0, 1/9, 1/9), ×6, 64 cm⁻¹, 5.5 km/s, 4.1 ps, 2.1%; branch 1 at q = (1/9, 0, 1/9), ×6, 26 cm⁻¹, 2.9 km/s, 13 ps, 1.8%; branch 2 at q = (0, 0, 1/9), ×2, 25 cm⁻¹, 3.1 km/s, 25 ps, 1.8%; branch 1 at q = (0, 0, 1/9), ×2, 25 cm⁻¹, 3.1 km/s, 25 ps, 1.8%. The modes nearest Γ also stand for the longer waves that the mesh misses, so their shares, and those of the lowest frequencies, depend on the mesh.", "It would be 4% higher without four-phonon scattering, 1% higher with one isotope of each element, and the same by relaxation times. Tunnelling between modes gives 17% of it, or 0.41 W/(m K), which is left out of the shares of the heat above. Our own correction for the longest sound waves, which phono3py's mesh samples poorly, gives 11% of the conductivity. In grains of 100 nm, whose walls scatter every phonon, it is 2.05 W/(m K), or 85% as much. That includes 0.41 W/(m K) of tunnelling, which was calculated again with the walls' scattering added to the modes' widths. Of the heat in those grains, tunnelling aside, half is carried below 74 cm⁻¹ and nine tenths below 190, and the lowest three branches carry 70%. With tunnelling, the conductivity within such a grain is 2.26 W/(m K) along a, 2.26 along b and 1.64 along c. Tunnelling isn't calculated again for the mean values without four-phonon scattering and with one isotope of each element, but is held at 0.41 W/(m K).", "By the fitted force constants, the lowest optical mode at Γ is 101 cm⁻¹, moving the atoms mostly perpendicular to c, with 93% of its kinetic energy on Mo; and the lowest mode of the waves that double the cell, at M, is 66 cm⁻¹, moving the atoms mostly perpendicular to c, with 60% of its kinetic energy on Mo, 20% on Y and 18% on O. A mode can be low because its atoms are heavy, so these shares needn't show which atom is held most loosely.", "A separate calculation of its harmonic spectrum, by frozen waves, found no imaginary mode at its own wavevectors.", "The remaining notes are on the crystal's structure and ground state.", "Started from a learned potential's guess instead, DFT relaxes the crystal into another form, with space group P3m1 and 11.54 Å³ per atom, which is 3 meV per atom lower.", "In its magnetic order, a distortion strains the crystal by up to 0.9% and shifts atoms by up to 0.06 Å, which is averaged out in the structure that is given.", "A U works against bonds between atoms of Mo or W, and favours moments in their place. In this crystal, atoms of Mo or W have moments, and their polyhedra share edges or faces. Not all such neighbours really bond. But if these do, their moments, their couplings and the gap may be false, and a form with shorter bonds may be more stable. An oxide may also seem much more stable than it is: of 36 with such moments, the U lowered the energy above the hull in 28, and by over 100 meV per atom in 11."]}, "run_times": {"this_property": ["Drawing of randomly displaced supercells: 2 s on 4 vCPUs (AMD EPYC).", "Our DFT code, r²SCAN+U single point, 58 runs (spin-polarised): from 85 s (78 atoms, 12 k-points) to 13 min (130 atoms, 6 k-points) on 16 vCPUs (AMD EPYC), summing to 3.3 h.", "Our DFT code, PBEsol+U single point, 3 runs (26 atoms, spin-polarised): from 11 s (32 k-points) to 28 s (120 k-points) on 16 vCPUs (AMD EPYC), summing to 50 s.", "Our DFT code, PBEsol+U search for the lowest filling of the orbitals (26 atoms, 8 k-points, spin-polarised, light settings): 88 s on 4 vCPUs (AMD EPYC).", "Our DFT code, PBEsol+U relaxation (26 atoms, 32 k-points, spin-polarised, 8 steps): 32 s on 16 vCPUs (AMD EPYC).", "Our DFT code, PBEsol+U single point with band energies, 2 runs (26 atoms, 120 k-points, spin-polarised): 30 s (bands at 7 k-points) and 70 s (bands at 108 k-points) on 16 vCPUs (AMD EPYC).", "Our DFT code, PBEsol+U DFPT permittivity and Born charges with their ground state (26 atoms, 80 k-points, further k-points of its own for the field's response, spin-polarised): 2.5 min on 16 vCPUs (AMD EPYC).", "phono3py and FourPhonon, phonon Boltzmann transport with three-phonon scattering and randomly sampled four-phonon processes, after a fit of force constants to given forces (13 atoms, 729 three-phonon q-points): 4.1 min on 16 vCPUs (Intel Xeon).", "Together these used 56 vCPU-hours."]}}